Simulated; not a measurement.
{"formula": "Lu6WO12", "space_group": "R-3", "property": "Bader charges", "method": {"name": "r²SCAN, with Bader's analysis of the density", "program": "our DFT code", "known_error": "In our tests on over 100 crystals, our DFT code's and VASP's mean charges of an element differed by 0.01 e in the median, and by about 0.3 e at most, in perchlorates, where our DFT code's match a calculation with all the electrons."}, "notes": ["Sites are numbered by element in the order of the structure's list, and are given only where an element's atoms differ by 0.05 e or more.", "A Bader charge is not an oxidation state: in a salt it's usually smaller, and in an alloy it also counts how the atoms share the space.", "Our own script averages the atoms' charges, and gives any maximum of the density on a bond between two like atoms of a non-metal or metalloid to those atoms.", "The values leave out spin–orbit coupling.", "The remaining notes are on the crystal's structure and ground state.", "In a wide-gap oxide of Ti, V, Nb, Ta, Mo or W, the gap in r²SCAN is typically 0 to 15% below the measured edge of absorption, by our tests.", "With spin–orbit coupling a gap in r²SCAN is usually too narrow, so it needn't be nearer the real one than the gap without."], "values": {"mean_charges_e": {"Lu": 2.21, "W": 3.17, "O": -1.37}, "charges_of_unlike_sites_e": {"O1": -1.43, "O2": -1.31}, "mean_basin_volumes_Å3": {"Lu": 11.8, "W": 8.7, "O": 13.6}}, "structure": {"cell": {"a": 9.601, "c": 9.118}, "sites": [["Lu", "18f", 0.0395, 0.2535, 0.6422], ["W", "3a", 0, 0, 0], ["O", "18f", 0.0301, 0.2209, 0.3981], ["O", "18f", 0.0338, 0.1836, 0.8852]], "relaxed_in": "r²SCAN", "starting_structure": "a calculated one from the Alexandria database"}, "ground_state": {"method": "r²SCAN", "program": "our DFT code", "energy_above_hull_meV_per_atom": 0, "magnetic_order": "none"}, "run_times": {"this_property": ["Our DFT code, r²SCAN single point with Bader charges (19 atoms, 160 k-points): 31 s on 4 vCPUs (AMD EPYC)."]}}